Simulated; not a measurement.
{"formula": "K3U4O12", "space_group": "R-3m", "property": "effective masses", "method": {"name": "r²SCAN+U without spin–orbit coupling or phonons, as the bare bands' conductivity masses, averaged over each edge's carriers at 300 K", "program": "The DFT code and BoltzTraP2 26.3.1"}, "notes": ["A carrier's mass is the harmonic mean over directions.", "The distance to the next band is the least at one k-point, among the states within 0.1 eV of the edge.", "The moments are held in their order, which a real crystal may have lost at 300 K. Another order, even of nearly the same energy, can halve or double a heavy mass.", "Values are capped at 50 mₑ. A heavier mass is only rough, and the interpolation's noise can make it far too light.", "These masses can depend strongly on the U, and with the same U two codes differed by a quarter in one of our tests. Real carriers in such a crystal may hop as small polarons, which are left out.", "In reality an actinide's 5f bands are much changed by spin–orbit coupling and by correlation, which are left out, so the figures for any edge that is made of them are only a rough guide.", "The remaining notes are on the crystal's structure and ground state.", "The ground state's moments on uranium are the spins alone, without the orbital moments that spin–orbit coupling brings. The real moments on uranium, and their order, may be quite different, or they may vanish.", "In our tests on UO₂, CeO₂ and CeF₃, the gap in r²SCAN+U was about 1 to 3 eV too narrow (against the measured gaps in Chen and Kaltsoyannis, J. Phys. Chem. C 126, 11426, 2022; Lukens et al., Chemical Science, 2023; and Itoh et al., Journal of Luminescence, 2009).", "With spin–orbit coupling a gap in r²SCAN+U is usually too narrow, so it needn't be nearer the real one than the gap without.", "r²SCAN+U can choose the wrong magnetic order, or give one to a crystal that really has none.", "With a U, an order of the f orbitals can distort a crystal far more than it really does."], "caution": "Some of these results are doubtful; see the notes after them.", "structure": {"cell": {"a": 12.066, "c": 7.417}, "sites": [["K", "9d", 0.5, 0, 0.5], ["U", "3a", 0, 0, 0], ["U", "9e", 0.5, 0, 0], ["O", "18g", 0.2557, 0, 0.5], ["O", "18h", 0.0829, 0.9171, 0.1559]], "relaxed_in": "r²SCAN+U (U = 1 eV on uranium)", "starting_structure": "a calculated one from the Alexandria database"}, "values": {"electron_mass_mₑ": "over 50", "electron_masses_by_direction_mₑ": {"in the ab plane": "over 50", "along c": "over 50"}, "electron_density_of_states_mass_mₑ": 25, "effective_density_of_conduction_states_at_300_K_per_cm3": 3.2e+21, "distance_to_the_next_conduction_band_of_its_spin_eV": 0.04, "hole_mass_mₑ": "over 50", "hole_masses_by_direction_mₑ": {"in the ab plane": "over 50", "along c": "over 50"}, "hole_density_of_states_mass_mₑ": 48, "effective_density_of_valence_states_at_300_K_per_cm3": 8.4e+21, "distance_to_the_next_valence_band_of_its_spin_eV": 0.0}, "ground_state": {"method": "r²SCAN+U", "program": "dft", "energy_above_hull_meV_per_atom": 23, "magnetic_order": "antiferromagnetic"}, "notes_on_the_results": {"notes": ["Electrons: 4600 mₑ in the ab plane and 11000 along c, with a harmonic mean of 5700. Their density-of-states mass, with all bands and valleys, is 25.5 mₑ. At the edge's own wavevector, the next band of its spin lies 0.05 eV higher. Among the states within 0.1 eV of the edge, that vertical distance falls to about 0.04 eV.", "Holes: 2900 mₑ in the ab plane and 17000 along c, with a harmonic mean of 4000. Their density-of-states mass, with all bands and valleys, is 48.4 mₑ. Two bands of one spin meet at the edge, to within 5 meV.", "The gap of these bands, 1.47 eV, is well under HSE06's, 2.92, so their edges may be other states than the real ones, or have other shapes.", "The magnetic cell is twice as large as the crystal's primitive cell. That folds the bands, so the next band can be the same one, brought from another wavevector.", "The remaining notes are on the crystal's structure and ground state.", "The crystal's relaxation began in space group Im-3m with 19 atoms in the primitive cell, and didn't keep that symmetry.", "The ground state's band edges weren't searched for again with spin–orbit coupling, so its gap with that may be too wide."], "on_the_method": {"known_error": "We have no test on magnets or on bands as narrow as its electrons' and holes', whose masses depend strongly on the functional and the U, and whose real carriers often hop as small polarons."}}, "run_times": {"this_property": ["r²SCAN+U single point with band energies, 7 runs (38 atoms, 54 k-points, spin-polarised): from 31 s (bands at 16 k-points) to 7.8 min (bands at 160 k-points) on 16 vCPUs, summing to 22 min.", "BoltzTraP2, band interpolation and Boltzmann transport (38 atoms, 20 bands, 16 irreducible k-points): 5 s on 4 vCPUs (AMD EPYC).", "Together these used 5.9 vCPU-hours."]}}